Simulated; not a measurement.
{"formula": "CsBa2Nb3O10", "space_group": "P4/mmm", "property": "orbital make-up of the electronic states", "method": {"name": "r²SCAN, with Löwdin's projections of the states", "program": "our DFT code", "known_error": "In our tests on 61 crystals, our DFT code and VASP agreed within 0.05 eV on a centre and 1 point on a share nine times in ten, but another choice of orbitals often changes a share by 10 to 60% of itself, and typically moves a centre by 0.1 eV, or by 0.3 for an early metal's d and 0.7 for a metal's p."}, "notes": ["Our DFT code projects the states on free atoms' orbitals, made orthogonal by Löwdin's method, and our own script averages over energy, so counts and shares are approximate.", "A shell's centre is the mean energy of the middle 80% of its filled states, over all its element's atoms, and its marks are the means around their 10% and 90% points. Its count includes its share of the bonds, so a formally empty shell has one too.", "What a shell has below the lowest energy that is counted, as in the 2s bands of N, O and F, is left out, so its count can be short.", "Energies are from the valence-band top, and states are counted down to −12 eV, or −17 for Cs 5p and Ba 5p. A shell may have gaps between its marks, so its centre is a mean and needn't be a level. Weight in a distant band can pull a mark far out, and the centre too.", "The shares of the highest filled and the lowest empty state are means over any states that are degenerate with them. Those within 0.3 eV can differ, since a flatter band nearby can outweigh that state.", "The rest of the states lies in shells that aren't named, such as most elements' outer s, or in no orbital, as between the atoms. Most metals' empty p shells aren't projected on, so their neighbours' counts and shares take in part of that weight.", "The empty d shell of Ba is projected on for the shares, and not for the counts.", "The empty d shell of Cs isn't projected on, so the other atoms' shares take in part of that weight.", "The d shell of Ba is wide enough to take in part of the neighbours' states, so its weight in the filled states can be too high.", "These states are calculated without spin–orbit coupling, which would split Ba 5p and Cs 5p.", "The remaining notes are on the crystal's structure and ground state.", "The gap in r²SCAN is typically 20 to 30% too narrow, by our tests."], "structure": {"cell": {"a": 3.977, "c": 15.78}, "sites": [["Cs", "1a", 0, 0, 0], ["Ba", "2g", 0, 0, 0.3566], ["Nb", "1d", 0.5, 0.5, 0.5], ["Nb", "2h", 0.5, 0.5, 0.2101], ["O", "2e", 0, 0.5, 0.5], ["O", "2h", 0.5, 0.5, 0.0991], ["O", "2h", 0.5, 0.5, 0.3755], ["O", "4i", 0, 0.5, 0.2349]], "relaxed_in": "r²SCAN", "starting_structure": "a measured one from the Crystallography Open Database"}, "values": {"filled_shells": {"Cs 5p": {"electrons_per_atom": 6.0, "centre_eV": -6.48, "lower_mark_eV": -6.9, "upper_mark_eV": -5.7}, "Ba 5p": {"electrons_per_atom": 5.9, "centre_eV": -10.16, "lower_mark_eV": -10.4, "upper_mark_eV": -8.4}, "Nb 4d": {"electrons_per_atom": 2.6, "centre_eV": -3.41, "lower_mark_eV": -4.9, "upper_mark_eV": -2.0}, "O 2p": {"electrons_per_atom": 5.0, "centre_eV": -2.07, "lower_mark_eV": -4.2, "upper_mark_eV": -0.6}}, "shares_within_0.3_eV_of_the_valence_band_top_percent": {"O 2p": 97, "Ba 5d": 1, "the rest": 2}, "shares_within_0.3_eV_of_the_conduction_band_bottom_percent": {"Nb 4d": 94, "O 2p": 4, "Ba 5d": 2, "the rest": 1}, "shares_of_the_highest_filled_state_percent": {"O 2p": 98, "Ba 5d": 1, "the rest": 1}, "shares_of_the_lowest_empty_state_percent": {"Nb 4d": 98, "Ba 5d": 2}}, "ground_state": {"method": "r²SCAN", "program": "our DFT code", "energy_above_hull_meV_per_atom": 0, "magnetic_order": "none"}, "notes_on_the_results": {"notes": ["The highest energy at which Cs 5p holds most of the states is −5.83 eV, with no empty range between that and the next filled states. The highest energy at which Ba 5p holds most of the states is −9.83 eV, and the next band begins 2.80 eV above that."]}, "run_times": {"this_property": ["Our DFT code, r²SCAN single point with density of states, 2 runs (16 atoms, 147 k-points, 784-point k-mesh for the density of states): 15 to 17 s each on 16 vCPUs (AMD EPYC).", "Of these, the runs added for the analysis of the shells (methods run: r²SCAN) used 4.0 vCPU-minutes.", "Of these, the runs added for the analysis of the band edges (methods run: r²SCAN) used 4.5 vCPU-minutes.", "A calculation may also rest on runs that weren't added for it."]}}